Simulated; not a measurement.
{"formula": "Sr2B2O5", "space_group": "P2_1/c", "property": "surface energy and band edges", "of": {"face": "(1 0 0)", "termination": "O, with Sr at 0.15 Å and O at 0.37 Å beneath it as cut"}, "method": {"name": "r²SCAN on a slab, with HSE06 for the band edges that are marked so", "program": "dft", "known_error": "In our tests on ten faces, ionisation energies were on average 0.4 eV off in HSE06 and 0.8 in r²SCAN, and up to 1.1 and 1.7 too low (MgO), and seven faces' affinities 0.3 and 0.4 eV off on average, and up to 0.9 and 1.2; the surface energy is untested."}, "notes": ["The band edges are the crystal's own, and leave out the face's states in the gap.", "The cut breaks 12.6 Sr–O (2.57 to 2.58 Å) bonds per nm², for the two new faces together.", "The slab is bare and stoichiometric. A learned potential (PET-OMat) chose its cut and starting positions, from which r²SCAN relaxed it, with its middle held. A reconstruction may have been missed.", "The remaining notes are on the crystal's structure and ground state.", "The gap in r²SCAN is typically 20 to 30% too narrow, by our tests."], "caution": "The crystal's structure or ground state is in some doubt; see the notes after the results.", "structure": {"cell": {"a": 7.768, "b": 5.337, "c": 11.877, "beta": 92.86}, "sites": [["Sr", "4e", 0.1186, 0.0459, 0.368], ["Sr", "4e", 0.376, 0.5883, 0.1604], ["B", "4e", 0.1602, 0.0451, 0.0837], ["B", "4e", 0.34, 0.5695, 0.4046], ["O", "4e", 0.0989, 0.5963, 0.6682], ["O", "4e", 0.1461, 0.2029, 0.5718], ["O", "4e", 0.2521, 0.6044, 0.5055], ["O", "4e", 0.3568, 0.1542, 0.8534], ["O", "4e", 0.3932, 0.7133, 0.8577]], "relaxed_in": "r²SCAN", "starting_structure": "a measured one from the Crystallography Open Database", "slab": {"atoms": 108, "thickness_A": 23.3, "surface_cell": {"a": 5.34, "b": 11.88, "gamma": 90.0}}}, "values": {"surface_energy_J_per_m2": 0.64, "ionisation_energy_eV": 4.92, "electron_affinity_eV": -0.03, "ionisation_energy_hse06_eV": 5.75, "electron_affinity_hse06_eV": -0.34, "filled_surface_states_above_valence_top_eV": 0.13, "tensile_surface_stress_averaged_over_directions_N_per_m": -0.6, "outer_atoms_move_out_from_slab_middle_A": {"O": -0.32}}, "ground_state": {"method": "r²SCAN", "program": "dft", "energy_above_hull_meV_per_atom": 3, "magnetic_order": "none"}, "notes_on_the_results": {"notes": ["The slab's lowest empty level lies 0.7 eV below the crystal's conduction band. It isn't counted as a state of the face, since it is bound by under 0.7 eV, if at all, and so probably spreads into the vacuum.", "The remaining notes are on the crystal's structure and ground state.", "Learned potentials relaxed some other structures of this formula and put them higher, and DFT didn't calculate them, so one may still be lower."]}, "run_times": {"this_property": ["The learned potential PET-OMat, first guess at the structure, which DFT may not use (36 atoms): 15 s on 4 vCPUs (AMD EPYC).", "The learned potential PET-OMat, screening and relaxations of candidate slabs, 4 runs: from 9 s (at most 128 atoms) to 23 min (at most 128 atoms, 13 faces) on 16 vCPUs, summing to 31 min.", "r²SCAN relaxation in a fixed cell, 5 runs (cell with vacuum): from 12 s (36 atoms, 9 k-points, 6 steps) to 2.8 min (216 atoms, 4 k-points, 5 steps) on 16 vCPUs (AMD EPYC), summing to 4.8 min.", "r²SCAN relaxation in a fixed cell (144 atoms, 4 k-points, cell with vacuum, 7 steps): 7 s on one H100 GPU.", "r²SCAN single point, 5 runs (36 atoms): from 22 s (32 k-points) to 47 s (36 k-points) on 4 vCPUs, summing to 2.5 min.", "r²SCAN single point, 7 runs (cell with vacuum): from 16 s (72 atoms, 6 k-points) to 2.1 min (216 atoms, 4 k-points) on 16 vCPUs (AMD EPYC), summing to 5.6 min.", "r²SCAN single point with band energies, 3 runs (cell with vacuum): from 68 s (72 atoms, 12 k-points, bands at 29 k-points) to 6.3 min (216 atoms, 4 k-points, bands at 14 k-points) on 16 vCPUs (AMD EPYC), summing to 9.1 min.", "r²SCAN single point with band energies, 2 runs (36 atoms, bands at 1 k-point): 13 s (12 k-points) and 16 s (18 k-points) on 4 vCPUs (AMD EPYC).", "HSE06 single point, 4 runs: from 19 s (36 atoms, 12 k-points) to 1.8 min (72 atoms, 6 k-points, cell with vacuum) on 16 vCPUs (AMD EPYC), summing to 4.1 min.", "Together these used 15 vCPU-hours and 7 s of an H100.", "These runs were for 3 cuts of its faces together."]}}